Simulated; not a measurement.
{"material": "amorphous SiO₂/largely crystalline HfO₂ with an oxide layer of 75% Ca and 25% W", "family": "dipole layers between amorphous silica and largely crystalline hafnia", "design": {"dopant": "W", "codopant": "Ca", "share": 75}, "added_cations_1e14_per_cm2": {"Ca": 5.44, "W": 1.81}, "method": "Learned potentials made this structure. NEP89 quenched the two films, and PET-MAD relaxed them, and then, with every mass set to 25 u, melted the middle of the stack at 5000 K, held it at 3200 K for 4.5 ps, cooled it to 1400 K in 9 ps and then to 100 K, and relaxed it. r²SCAN at 500 eV (PAW, Γ point, dipole correction) then relaxed it for up to 12 steps, towards 0.12 eV/Å. Atoms tagged 0 stayed where the potentials put them, and those tagged 2 moved as one body. The undoped stacks' and crystalline oxides' values were calculated beforehand in the DFT code, with the same PAW files. A threshold shift is the vacuum step of a blank, which is the same stack with a layer of HfO₂, less this stack's.", "check_against_measurements": "This method missed its check: for six elements, differences between mean shifts were 0.32 V off, where 0.25 was allowed and predicting no change gives 0.44. That supports a large change's direction, and not its size. The other quantities are unchecked. No measured shift was compared for Ca. No measured shift was compared for W.", "limits": "There is no silicon channel, gate metal or fixed charge, and the layer was put at the interface by hand. The potentials have no explicit long-range electrostatics. PET-MAD's energies favour large dipoles more than r²SCAN's do, so it probably exaggerates differences between layers. The slab's free faces can set its gap. The melt's height is fixed by an assumed volume for each oxide, which the added thickness mostly repeats.", "note": "This is one small glass. Its step scatters from glass to glass by 0.6 to 1.2 V, depending on the layer, so only the mean of many is a prediction. A state's shares are as the DFT code divides it among the atoms, and another division would give other shares.", "zero_of_the_shifts": "The blank only adds HfO₂ to HfO₂, which should shift nothing, yet its vacuum step lies 0.26 ± 0.05 V from that of the stack with no layer, for an unknown cause. So the zero of these shifts is unsure by about that much, and those from the blank were mostly more negative than the measured ones.", "threshold_shift_of_all_cells_V": {"mean": -0.67, "standard_error": 0.084, "cells": 128, "mean_from_the_stack_with_no_layer": -0.406}, "r2SCAN": {"vacuum_step_hafnia_less_silica_eV": -1.505, "slab_gap_eV": 3.223, "highest_filled_state_shares": {"O": 0.94, "Si": 0.04, "Hf": 0.0, "Ca": 0.02, "W": 0.0}, "lowest_empty_state_shares": {"O": 0.41, "Si": 0.01, "Hf": 0.04, "Ca": 0.02, "W": 0.53}, "threshold_shift_V": 0.136, "largest_force_left_eV_per_angstrom": 0.131, "dopants": {"Ca": {"effective_coordination_number": 4.61, "oxygen_bond_angstrom": 2.3, "share_of_its_oxygens_on_Si": 0.5, "share_of_its_oxygens_on_Hf": 0.46}, "W": {"effective_coordination_number": 4.04, "oxygen_bond_angstrom": 1.793, "share_of_its_oxygens_on_Si": 0.11, "share_of_its_oxygens_on_Hf": 0.44}}, "Si_O_Si_bridges": 42, "oxygens_on_one_Si": 12, "O_O_bonds": 0}, "structure_from_the_learned_potentials": {"cell_angstrom": [10.5, 10.5, 29.0], "elements": "O O Si O O O O Si Si O O Si O O O Si O O Si Si Si O O Si O O O Si O O Si Si O O O O O Si Si O O O Si Si O O Si O O Si O O O O O O O O O Si O Si Si O O O O Si Si O O Si Hf O O O Hf Hf O O O Hf O Hf O Hf Hf O O Hf Hf O O O O Hf O O O O Hf Hf O Hf Hf O O O O O O O O O Hf Hf Hf Hf O O O O O Hf O O Hf O O O O Hf O O O Hf Hf O O O Hf O O O O O O O O Ca O O W O O Ca Ca Ca O Ca W Ca O O", "tags": "10001011101011000110110111110011001110110101000100010101111001010000100011221212111121222222212221121212211211221112122212211111111212221122122111111111111111111111", "positions_angstrom": [[10.438, 2.504, 11.711], [0.514, 7.755, 7.974], [7.578, 5.099, 6.013], [5.448, 2.96, 7.367], [2.084, 1.961, 12.489], [6.96, 9.418, 5.795], [0.449, 8.388, 13.697], [0.994, 3.253, 12.848], [2.95, 0.379, 9.475], [1.35, 4.02, 5.428], [4.277, 9.429, 12.959], [0.034, 3.964, 6.413], [1.613, 1.11, 10.038], [6.194, 8.785, 11.274], [3.249, 5.728, 5.658], [6.077, 6.374, 8.266], [7.47, 6.648, 5.439], [9.98, 5.99, 9.744], [0.973, 1.222, 11.485], [3.808, 7.034, 6.423], [4.605, 4.928, 13.647], [1.262, 4.778, 12.69], [5.039, 7.69, 5.594], [7.734, 9.885, 14.959], [1.263, 7.674, 11.438], [7.704, 2.52, 9.543], [0.565, 2.962, 14.374], [4.798, 5.077, 10.659], [6.71, 7.757, 7.699], [0.316, 5.029, 7.604], [7.872, 0.989, 9.223], [4.582, 9.159, 11.42], [4.504, 6.445, 7.797], [2.979, 3.756, 7.5], [8.992, 8.89, 15.262], [4.028, 0.054, 10.69], [0.962, 8.568, 16.248], [4.164, 3.02, 8.324], [0.14, 8.676, 12.098], [7.865, 0.107, 10.641], [4.05, 3.232, 5.176], [2.082, 6.348, 9.218], [5.555, 2.891, 5.76], [0.065, 9.222, 15.1], [9.461, 0.794, 8.607], [3.743, 1.508, 8.732], [9.966, 0.881, 7.077], [9.046, 8.53, 11.752], [0.534, 10.145, 6.764], [2.902, 4.169, 5.908], [2.411, 9.718, 8.504], [5.922, 5.979, 9.856], [6.595, 4.036, 5.248], [3.822, 3.595, 14.027], [0.008, 2.388, 6.8], [4.943, 0.889, 14.97], [5.383, 4.693, 12.156], [3.42, 5.749, 11.206], [3.7, 8.106, 10.563], [0.559, 6.25, 8.615], [9.084, 4.483, 5.847], [7.641, 9.437, 11.734], [1.488, 8.949, 7.418], [4.461, 3.788, 9.741], [8.576, 0.774, 6.267], [6.12, 1.372, 5.585], [6.996, 5.216, 7.548], [7.029, 0.372, 6.521], [2.536, 6.981, 10.615], [2.605, 8.134, 6.532], [6.599, 0.377, 8.146], [6.583, 7.89, 6.075], [1.577, 1.784, 18.485], [5.397, 0.506, 17.745], [6.466, 5.477, 23.816], [1.547, 0.229, 22.01], [4.178, 3.754, 19.621], [2.658, 8.976, 22.292], [0.074, 2.112, 19.796], [9.324, 3.728, 21.812], [1.528, 5.571, 16.337], [1.701, 5.669, 18.29], [8.22, 7.324, 18.036], [9.274, 3.697, 19.677], [4.024, 1.979, 23.78], [1.826, 8.887, 18.038], [0.072, 0.226, 23.397], [4.077, 0.23, 21.816], [9.273, 1.979, 23.772], [2.661, 1.979, 22.301], [7.908, 5.476, 22.288], [9.271, 5.482, 23.768], [6.468, 8.972, 23.817], [5.321, 5.442, 19.745], [1.215, 1.977, 23.824], [5.323, 0.223, 23.401], [4.075, 3.726, 21.817], [8.496, 8.952, 20.096], [0.629, 7.574, 18.944], [6.794, 3.724, 22.009], [4.392, 7.23, 19.606], [5.321, 7.224, 23.395], [0.235, 2.493, 17.133], [5.322, 3.725, 23.402], [7.91, 1.976, 22.294], [8.152, 5.439, 20.177], [5.364, 3.449, 17.951], [1.544, 3.727, 22.011], [3.027, 7.231, 18.091], [5.613, 9.098, 19.672], [9.322, 7.226, 21.805], [6.794, 0.225, 22.007], [2.99, 8.964, 20.139], [6.62, 2.384, 13.037], [6.729, 2.03, 18.497], [0.069, 3.727, 23.4], [6.908, 8.829, 18.015], [2.658, 5.479, 22.294], [1.214, 5.479, 23.818], [9.326, 0.231, 21.809], [2.536, 3.711, 18.233], [4.072, 7.224, 21.81], [6.467, 1.973, 23.82], [4.316, 0.162, 19.806], [8.054, 1.953, 20.18], [2.867, 1.937, 20.145], [9.329, 0.313, 19.678], [5.405, 1.93, 19.998], [2.968, 0.152, 18.27], [2.847, 5.51, 20.113], [0.463, 10.39, 18.583], [0.069, 7.226, 23.392], [8.291, 4.65, 12.396], [1.541, 7.227, 22.0], [4.024, 8.975, 23.767], [7.908, 8.976, 22.286], [9.788, 1.957, 15.536], [8.071, 0.882, 15.406], [6.792, 7.226, 21.999], [1.216, 8.974, 23.817], [9.34, 7.057, 19.647], [9.273, 8.977, 23.762], [4.022, 5.479, 23.772], [8.457, 3.494, 14.939], [3.87, 6.306, 13.995], [6.595, 9.188, 15.919], [8.081, 3.487, 18.094], [10.443, 5.19, 19.116], [5.583, 7.364, 17.867], [2.345, 3.632, 15.773], [7.385, 9.795, 13.335], [2.69, 1.565, 16.368], [7.322, 3.874, 13.623], [3.536, 9.265, 16.158], [0.258, 0.302, 14.962], [4.91, 8.185, 14.679], [6.733, 5.393, 18.004], [9.022, 4.118, 10.301], [7.927, 0.27, 18.229], [1.582, 6.389, 14.218], [4.082, 0.438, 16.419], [4.385, 1.546, 12.887], [0.482, 10.254, 11.894], [6.077, 4.986, 14.5]]}, "structure_after_r2SCAN": {"cell_angstrom": [10.5, 10.5, 29.0], "elements": "O O Si O O O O Si Si O O Si O O O Si O O Si Si Si O O Si O O O Si O O Si Si O O O O O Si Si O O O Si Si O O Si O O Si O O O O O O O O O Si O Si Si O O O O Si Si O O Si Hf O O O Hf Hf O O O Hf O Hf O Hf Hf O O Hf Hf O O O O Hf O O O O Hf Hf O Hf Hf O O O O O O O O O Hf Hf Hf Hf O O O O O Hf O O Hf O O O O Hf O O O Hf Hf O O O Hf O O O O O O O O Ca O O W O O Ca Ca Ca O Ca W Ca O O", "tags": "10001011101011000110110111110011001110110101000100010101111001010000100011221212111121222222212221121212211211221112122212211111111212221122122111111111111111111111", "positions_angstrom": [[10.344, 2.264, 11.739], [0.514, 7.755, 7.974], [7.578, 5.099, 6.013], [5.448, 2.96, 7.367], [1.989, 1.676, 12.549], [6.96, 9.418, 5.795], [0.352, 8.068, 13.502], [0.86, 2.923, 12.95], [2.947, 0.376, 9.453], [1.35, 4.02, 5.428], [4.327, 9.156, 12.724], [0.034, 3.964, 6.413], [1.61, 1.07, 10.045], [6.234, 8.665, 10.984], [3.249, 5.728, 5.658], [6.077, 6.374, 8.266], [7.47, 6.648, 5.439], [10.011, 5.982, 9.767], [0.911, 1.026, 11.469], [3.808, 7.034, 6.423], [4.557, 4.578, 13.616], [1.171, 4.441, 12.822], [5.039, 7.69, 5.594], [7.611, 9.386, 14.823], [1.331, 7.605, 11.246], [7.708, 2.499, 9.554], [0.424, 2.485, 14.437], [4.828, 5.03, 10.653], [6.71, 7.757, 7.699], [0.316, 5.029, 7.604], [7.872, 0.972, 9.224], [4.637, 9.02, 11.175], [4.504, 6.445, 7.797], [2.979, 3.756, 7.5], [8.863, 8.38, 15.108], [4.045, -0.029, 10.61], [0.824, 7.874, 15.985], [4.164, 3.02, 8.324], [0.118, 8.458, 11.925], [7.897, 0.05, 10.611], [4.05, 3.232, 5.176], [2.114, 6.227, 9.116], [5.555, 2.891, 5.76], [-0.072, 8.741, 14.962], [9.461, 0.794, 8.607], [3.743, 1.508, 8.732], [9.966, 0.881, 7.077], [9.038, 8.334, 11.514], [0.534, 10.145, 6.764], [2.902, 4.169, 5.908], [2.411, 9.718, 8.504], [5.933, 5.944, 9.852], [6.595, 4.036, 5.248], [3.862, 3.178, 13.839], [0.008, 2.388, 6.8], [4.7, 0.577, 14.892], [5.396, 4.588, 12.141], [3.467, 5.744, 11.192], [3.763, 8.017, 10.266], [0.559, 6.25, 8.615], [9.084, 4.483, 5.847], [7.661, 9.262, 11.558], [1.488, 8.949, 7.418], [4.462, 3.76, 9.739], [8.576, 0.774, 6.267], [6.12, 1.372, 5.585], [6.996, 5.216, 7.548], [7.029, 0.372, 6.521], [2.598, 6.914, 10.473], [2.605, 8.134, 6.532], [6.599, 0.377, 8.146], [6.583, 7.89, 6.075], [1.316, 0.892, 18.264], [5.117, -0.465, 17.457], [6.236, 4.52, 23.459], [1.317, -0.728, 21.653], [3.975, 2.825, 19.265], [2.428, 8.019, 21.935], [-0.143, 1.115, 19.664], [9.094, 2.771, 21.455], [1.364, 4.732, 16.161], [1.455, 4.796, 18.094], [7.963, 6.375, 17.658], [9.082, 2.699, 19.221], [3.794, 1.022, 23.424], [1.556, 7.993, 17.897], [-0.158, -0.731, 23.041], [3.847, -0.727, 21.459], [9.043, 1.022, 23.415], [2.431, 1.022, 21.944], [7.678, 4.52, 21.932], [9.041, 4.525, 23.411], [6.238, 8.015, 23.46], [5.105, 4.507, 19.244], [0.985, 1.02, 23.468], [5.093, -0.733, 23.044], [3.845, 2.769, 21.46], [8.2, 7.999, 19.728], [0.341, 6.66, 18.683], [6.564, 2.768, 21.653], [4.196, 6.308, 19.239], [5.092, 6.267, 23.038], [-0.221, 1.876, 17.28], [5.092, 2.768, 23.045], [7.68, 1.019, 21.937], [7.9, 4.431, 19.81], [5.014, 2.44, 17.501], [1.315, 2.77, 21.654], [2.786, 6.375, 17.78], [5.374, 8.147, 19.378], [9.092, 6.269, 21.448], [6.564, -0.731, 21.65], [2.726, 8.061, 19.792], [6.537, 2.108, 12.771], [6.485, 1.089, 18.076], [-0.16, 2.77, 23.043], [6.696, 7.922, 17.716], [2.428, 4.522, 21.938], [0.984, 4.523, 23.462], [9.096, -0.726, 21.453], [2.283, 2.83, 18.014], [3.842, 6.268, 21.454], [6.237, 1.016, 23.464], [4.107, -0.756, 19.452], [7.808, 1.038, 19.783], [2.658, 0.975, 19.81], [9.067, -0.62, 19.365], [5.192, 1.022, 19.626], [2.727, -0.762, 17.919], [2.673, 4.619, 19.8], [0.199, 9.521, 18.272], [-0.161, 6.27, 23.035], [8.232, 4.418, 12.319], [1.311, 6.27, 21.643], [3.794, 8.018, 23.41], [7.678, 8.019, 21.93], [9.536, 1.507, 15.519], [7.834, 0.386, 15.363], [6.562, 6.269, 21.642], [0.986, 8.017, 23.46], [9.025, 6.062, 19.307], [9.044, 8.021, 23.405], [3.793, 4.523, 23.415], [8.319, 3.047, 14.76], [3.741, 5.869, 14.031], [6.461, 8.557, 15.64], [7.771, 2.576, 17.665], [10.202, 4.296, 18.886], [5.333, 6.514, 17.468], [2.504, 2.947, 15.625], [7.357, 9.445, 13.181], [2.303, 0.817, 16.197], [7.227, 3.554, 13.455], [3.365, 8.685, 15.484], [0.037, -0.168, 15.016], [4.95, 7.698, 14.238], [6.432, 4.479, 17.404], [9.13, 4.03, 10.266], [7.675, -0.665, 17.909], [1.482, 6.038, 14.367], [3.782, -0.244, 16.137], [4.354, 1.195, 12.757], [0.43, 10.048, 11.801], [6.016, 4.596, 14.501]]}, "run_times": ["melt and quench of 2 cells with the learned potential PET-MAD, 64 runs (164 atoms): 2,000 to 4,723 s each on 4 vCPUs (AMD EPYC, Intel Xeon).", "r²SCAN relaxation, 128 runs (164 atoms): 108 to 701 s each on 16 vCPUs (AMD EPYC, Intel Xeon).", "HSE06 single point, 4 runs (164 atoms): 412 to 460 s each on 16 vCPUs (AMD EPYC)."]}